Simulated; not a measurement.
{"formula": "La2IrPdAg", "space_group": "P4/nmm", "property": "electric field gradients and quadrupole couplings", "method": {"name": "r²SCAN", "program": "our DFT code", "known_error": "These runs use's own PAW data, which differ from the ground state's."}, "notes": ["The gradients are for atoms at rest. Vzz is the tensor's principal value of largest size. A coupling is the size of eQVzz/h, for the isotope's tabulated quadrupole moment Q (Stone, IAEA, INDC(NDS)-0833, 2021). A site's number counts its element's sites in the structure's order.", "Spin–orbit coupling is left out, which can move the gradients at and beside Ir. In our tests it moved some heavy elements' by next to nothing, and Bi's in Bi₂Se₃ by over half."], "caution": "Some of these results are doubtful; see the notes after them.", "values": {"sites": {"La1": {"Vzz_1e21_V_per_m2": 0.63, "asymmetry": 0.0, "isotope": "139La", "quadrupole_coupling_size_MHz": 3.12, "highest_NQR_line_MHz": 0.668}, "La2": {"Vzz_1e21_V_per_m2": 0.87, "asymmetry": 0.0, "isotope": "139La", "quadrupole_coupling_size_MHz": 4.35, "highest_NQR_line_MHz": 0.932}, "Ir": {"Vzz_1e21_V_per_m2": 9.49, "asymmetry": 0.0, "Vzz_axis": "along c (towards a neighbouring La)", "isotope": "191Ir", "quadrupole_coupling_size_MHz": 187, "highest_NQR_line_MHz": 93.6}, "Pd": {"Vzz_1e21_V_per_m2": -12.3, "asymmetry": 0.0, "isotope": "105Pd", "quadrupole_coupling_size_MHz": 196, "highest_NQR_line_MHz": 58.9}, "Ag": {"Vzz_1e21_V_per_m2": 3.76, "asymmetry": 0.0}}}, "structure": {"origin_choice": 2, "cell": {"a": 4.166, "c": 13.931}, "sites": [["La", "2c", 0.25, 0.25, 0.1934], ["La", "2c", 0.25, 0.25, 0.6071], ["Ir", "2c", 0.25, 0.25, 0.3895], ["Pd", "2c", 0.25, 0.25, 0.8564], ["Ag", "2a", 0.75, 0.25, 0]], "relaxed_in": "r²SCAN", "starting_structure": "a calculated one from the Alexandria database"}, "ground_state": {"method": "r²SCAN", "program": "our DFT code", "energy_above_hull_meV_per_atom": 47, "magnetic_order": "none"}, "notes_on_the_results": {"notes": ["By Löwdin's projections in our DFT code, Ir's d orbitals hold 8.22 electrons, and dxy + dx²−y² − (dxz + dyz)/2 − dz² is +0.06, with z along the axis of Vzz. These counts move charge from anions to cations, so they compare only between sites with like neighbours, and to about 0.03 electron. A positive imbalance makes Vzz more positive, but uneven p orbitals, which aren't counted, often outweigh it.", "The gradient at Pd is what is left of large parts that cancel. In our repeats of gradients over 0.3 × 10²¹ V/m² that passed our other checks, our DFT code's and VASP's sizes differed by over a quarter at 3 of 36 sites of Pd.", "The gradient at Ir is less sure than the known error says.", "At La1, La2, Pd and Ag, a coarser mesh of k-points may change the gradient by up to a quarter, or by 0.04 × 10²¹ V/m² where it is small."]}, "run_times": {"this_property": ["Our DFT code, r²SCAN single point with electric field gradients (10 atoms, 1,568 k-points): 3.8 min on 4 vCPUs (Intel Xeon).", "Our DFT code, r²SCAN single point with electric field gradients on a coarser k-mesh as a check (10 atoms, 726 k-points): 39 s on 4 vCPUs (Intel Xeon).", "Our DFT code, r²SCAN single point (10 atoms, 392 k-points): 44 s on 4 vCPUs (AMD EPYC).", "Together these used 21 vCPU-minutes."]}}